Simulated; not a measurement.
{"formula": "SmNiSi3", "space_group": "Cmmm", "property": "relaxed structure and formation energy", "method": {"name": "r²SCAN", "program": "our DFT code", "known_error": "On compounds of trivalent lanthanides with 4f in the core in our tests, it missed measured volumes by 1.5% and five formation enthalpies by 0.1 eV per atom on average. Its competing phases and elements may have used one too. Put on one zero, their energies agreed within 0.13 meV per atom in nine of ten, but about one magnetic run in fifty ended in another state."}, "notes": ["A learned potential took the relaxation's first steps, and DFT finished it. No distortion of lower symmetry was looked for, except any that an order of spins or orbitals brings, so the crystal may be unstable against one.", "The hull is built from a list of measured and predicted phases of these elements, in the same method. Most of those were relaxed by a learned potential and then loosely by DFT, which in a few left the potential's cell as it was.", "The states at the Fermi level are averaged over about 0.1 eV.", "A label such as Si1 counts that element's sites, in the structure's order.", "Sm is calculated as trivalent, with its 4f electrons held in the core, so their moment and levels are left out. Its PAW file is pslibrary's, regenerated with an added f projector that was set by agreement with VASP.", "Holding 4f in the core leaves false steps in formation energy from one lanthanide to the next. The energy above the hull mostly cancels these steps. A frozen 4f shell overstates the lanthanides' contraction. In our r²SCAN tests against measured cells, insulators' volumes were typically 2% too large with Pr or Nd and 1 to 2% too small with Dy to Tm, against 0.5% too large with Y, La or Lu."], "structure": {"cell": {"a": 3.962, "b": 21.091, "c": 4.008}, "sites": [["Sm", "4i", 0, 0.1683, 0], ["Ni", "4j", 0, 0.3914, 0.5], ["Si", "4i", 0, 0.4442, 0], ["Si", "4j", 0, 0.0558, 0.5], ["Si", "4j", 0, 0.2826, 0.5]], "relaxed_in": "r²SCAN", "before_relaxation": {"source": "a calculated one from the Materials Project", "space_group": "Cmmm", "cell": {"a": 3.957, "b": 21.106, "c": 4.016}, "sites": [["Sm", "4i", 0, 0.1684, 0], ["Ni", "4j", 0, 0.3916, 0.5], ["Si", "4i", 0, 0.4441, 0], ["Si", "4j", 0, 0.0558, 0.5], ["Si", "4j", 0, 0.2828, 0.5]]}}, "values": {"formation_energy_eV_per_atom": -0.704, "energy_above_hull_meV_per_atom": 0, "band_gap_eV": 0.0, "states_at_fermi_level_per_eV_per_atom": 0.24, "unenhanced_sommerfeld_coefficient_mJ_per_K2_per_mol_of_atoms": 0.56, "density_g_per_cm3": 5.82, "volume_Å3_per_atom": 16.74, "magnetic_order_without_4f_moments": "none", "dimensions_of_bonding": 3, "is_polar": false, "nearest_neighbours_Å": {"Ni–Si": 2.27, "Sm–Si": 3.0}, "neighbours": {"Sm": "10 Si at 3.00 to 3.13 Å and 4 Ni at 3.09 Å", "Ni": "5 Si (2 at 2.27 and 3 at 2.29 Å) and 4 Sm at 3.09 Å", "Si1": "2 Ni at 2.29 Å, 1 Si at 2.35 Å and 2 Sm at 3.09 Å [4 more Si at 2.82 Å]", "Si2": "2 Ni at 2.27 Å, 1 Si at 2.35 Å and 2 Sm at 3.11 Å [4 more Si at 2.82 Å]", "Si3": "1 Ni at 2.29 Å, 2 Si at 2.41 Å and 6 Sm (4 at 3.00 and 2 at 3.13 Å)"}, "shortest_distances_of_other_pairs_Å": {"Sm–Sm": 3.96, "Ni–Ni": 3.96}, "lowest_mixture_of_other_formulas": [{"formula": "SmNiSi2", "space_group": "Cmcm", "share_of_atoms": 0.8, "formation_energy_eV_per_atom": -0.878, "structure_is_from": "the Materials Project"}, {"formula": "Si", "share_of_atoms": 0.2}], "energy_above_that_mixture_meV_per_atom": -2}, "notes_on_the_results": {"notes": ["The formation energy is relative to rhombohedral Sm, ferromagnetic fcc Ni and diamond Si.", "Learned potentials relaxed some other structures of this formula and put them higher, and DFT didn't calculate them. The nearest is in space group I4mm, and is estimated to lie about 65 meV per atom higher.", "The relaxed crystal is itself among the listed phases, one from the Materials Project, and the Materials Project or the COD lists a sample in its space group.", "No lower state came from starting with parallel spins."]}, "run_times": {"relaxation_and_ground_state": ["The learned potential PET-OMat, first guess at the structure, which DFT may not use (10 atoms): 9 s on 4 vCPUs (AMD EPYC).", "Our DFT code, r²SCAN single point, 5 runs (10 atoms): from 5 s (243 k-points, light settings) to 19 s (243 k-points, spin-polarised, light settings) on 4 vCPUs, summing to 60 s.", "Our DFT code, r²SCAN relaxation, 2 runs (10 atoms): 14 s (240 k-points, 6 steps) and 19 s (560 k-points, 4 steps) on 4 vCPUs (AMD EPYC).", "Our DFT code, r²SCAN single point with band energies (10 atoms, 280 k-points, bands at 239 k-points): 23 s on 4 vCPUs (AMD EPYC 9R45).", "Together these used 8.3 vCPU-minutes."]}}